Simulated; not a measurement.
{"formula": "CaNiF6", "space_group": "R-3", "property": "Seebeck coefficient against doping and temperature", "of": {"carriers": "holes"}, "method": {"name": "Boltzmann equation at a constant relaxation time, on HSE06's bands with spin–orbit coupling", "program": "The DFT code and BoltzTraP2 26.3.1", "known_error": "In our only tests with gaps over 1 eV in r²SCAN, on three oxides and TiCoSb, whose gaps reach 2.2 eV, it fell short of all 14 measured coefficients, typically by a third. Our tests had bands that were fitted to HSE06's levels at fewer k-points."}, "notes": ["Each mass is that of one parabolic band with as many holes and the same conductivity or Seebeck coefficient.", "The values without an axis are for grains of all orientations side by side.", "While one sign of carrier conducts, the coefficient depends on how the relaxation time changes with energy, and not on its length. The second set of values has scattering in proportion to the density of states, which in doped crystals missed measurements by more, nearly always falling short, and sometimes had the wrong sign.", "Doping only moves the Fermi level in the static crystal's bands, which is crude at 10²¹ per cm³. Phonon drag and polarons are left out, and whether the crystal can be so doped or so heated isn't calculated.", "The remaining notes are on the crystal's structure and ground state.", "In a compound of low-spin Fe, Co or Ni without moments, the gap in r²SCAN+U can be too wide as well as too narrow."], "caution": "Some of these results are doubtful; see the notes after them.", "values": {"net_doping_per_cm3": [1e+18, 1e+19, 1e+20, 1e+21], "seebeck_coefficient_microvolt_per_K": {"300 K": [819, 621, 422, 225], "600 K": [877, 678, 480, 281], "900 K": [913, 714, 516, 317]}, "seebeck_coefficient_with_scattering_by_density_of_states_microvolt_per_K": {"300 K": [780, 582, 384, 190], "600 K": [851, 653, 454, 257], "900 K": [891, 692, 494, 296]}, "seebeck_coefficient_by_axis_microvolt_per_K": {"a": {"300 K": [830, 632, 433, 236], "600 K": [884, 686, 487, 289], "900 K": [916, 718, 519, 321]}, "c": {"300 K": [804, 605, 407, 208], "600 K": [863, 665, 466, 268], "900 K": [906, 707, 509, 311]}}, "conductivity_over_relaxation_time_1e18_per_ohm_m_s": {"300 K": [0.0038, 0.038, 0.38, 3.6], "600 K": [0.0024, 0.023, 0.23, 2.3], "900 K": [0.0016, 0.016, 0.16, 1.6]}, "conductivity_over_relaxation_time_by_axis_1e18_per_ohm_m_s": {"a": {"300 K": [0.0034, 0.034, 0.34, 3.3], "600 K": [0.0023, 0.023, 0.23, 2.2], "900 K": [0.0016, 0.016, 0.16, 1.6]}, "c": {"300 K": [0.0047, 0.047, 0.46, 4.3], "600 K": [0.0025, 0.025, 0.25, 2.4], "900 K": [0.0017, 0.017, 0.17, 1.6]}}, "fermi_level_below_the_valence_band_top_eV": {"300 K": [-0.19, -0.13, -0.07, -0.01], "600 K": [-0.44, -0.32, -0.2, -0.08], "900 K": [-0.71, -0.53, -0.35, -0.17]}, "conductivity_mass_in_electron_masses": {"300 K": [7.3, 7.4, 7.4, 7.8], "600 K": [12, 12, 12, 13], "900 K": [17, 17, 17, 18]}, "seebeck_mass_in_electron_masses": {"300 K": [12, 12, 12, 12], "600 K": [9.7, 9.7, 9.7, 9.4], "900 K": [8.6, 8.6, 8.5, 8.4]}, "highest_power_factor_over_relaxation_time_1e10_W_per_m_K2_s": {"300 K": 18, "600 K": 18, "900 K": 16}, "doping_at_that_power_factor_per_cm3": {"300 K": 1e+21, "600 K": 1e+21, "900 K": 1e+21}, "seebeck_coefficient_at_that_power_factor_microvolt_per_K": {"300 K": 225, "600 K": 281, "900 K": 317}, "gap_of_these_bands_eV": 4.41}, "structure": {"cell": {"a": 5.032, "c": 13.985}, "sites": [["Ca", "3a", 0, 0, 0], ["Ni", "3b", 0, 0, 0.5], ["F", "18f", 0.0192, 0.2958, 0.4263]], "relaxed_in": "r²SCAN+U (U = 2.4 eV on Ni)", "starting_structure": "a calculated one from the Materials Project"}, "ground_state": {"method": "r²SCAN+U", "program": "dft", "energy_above_hull_meV_per_atom": 0, "magnetic_order": "none"}, "notes_on_the_results": {"notes": ["The holes are so heavy that they may hop rather than move in bands, which the calculation assumes.", "HSE06's levels were calculated at every k-point. A rough fit to them, from r²SCAN's bands, served only to choose the first of those k-points.", "The bands have a gap of 4.41 eV, against a gap of 2.38 eV in r²SCAN with spin–orbit coupling.", "Within 0.3 eV of their top, the valence bands have maxima at the zone-boundary point k = (0.5, 0, 0.5) (3 valleys), at a point near k = (0.32, 0.36, 0.11) (6 valleys, 0.11 eV lower), at a point near k = (0.31, −0.12, 1.14) (6 valleys, 0.25 eV lower) and at a point near k = (0.49, −0.13, 1.12) (6 valleys, 0.29 eV lower). Here k is in the reciprocal axes of the conventional cell. Valleys with a barrier of under 15 meV between them count as one. Where two bands cross, the interpolation can make the crossing look like a valley.", "The sums count the calculated bands' states within 1.2 eV of the band edges, with BoltzTraP2's limit on the Fermi function's argument (fd._FD_XMAX) set to 60. For the second set, our script finds the mean squared velocity at each energy in bins of 0.005 meV, on up to eight randomly shifted k-meshes.", "BoltzTraP2 interpolated the bands from 74 k-points that symmetry leaves distinct, and misses further points near the edges by about 1 meV. As a check, the sums were repeated with those further points in the interpolation, with other random shifts. That changes the given tables of Seebeck coefficients and conductivities by 3% or less, with a coefficient's size taken as at least 86 μV/K and at most 500.", "The highest power factor is sought among the dopings of 10¹⁷ to 10²¹ per cm³ that give the coefficient the carriers' own sign, and leave the Fermi level within 0.5 eV of the gap. At 300, 600 and 900 K it is still rising at one of those limits."]}, "run_times": {"this_property": ["r²SCAN single point, 2 runs (8 atoms): 5 s (98 k-points) and 10 s (432 k-points) on 4 vCPUs (AMD EPYC).", "r²SCAN single point with band energies, 2 runs (8 atoms, 98 k-points): 6 s (bands at 29 k-points) and 11 s (bands at 91 k-points) on 4 vCPUs (AMD EPYC).", "r²SCAN+SOC single point with band energies, 2 runs (8 atoms, 98 k-points): 6 s (bands at 36 k-points) and 11 s (bands at 74 k-points) on 16 vCPUs (AMD EPYC).", "r²SCAN+SOC single point with band energies, 2 runs (8 atoms, 98 k-points): 14 s (bands at 8 k-points) and 15 s (bands at 14 k-points) on 4 vCPUs (AMD EPYC).", "Gaussian-process model of a hybrid's correction to the bands, 4 runs: 1 to 2 s each on 4 vCPUs (AMD EPYC), summing to 7 s.", "HSE06+SOC single point with band energies, 3 runs (8 atoms, 4×4×4 k-mesh, light settings): from 45 s (bands at 17 k-points) to 55 s (bands at 21 k-points) on 16 vCPUs (AMD EPYC), summing to 2.5 min.", "HSE06+SOC single point with band energies (8 atoms, 4×4×4 k-mesh, bands at 114 k-points, light settings): 8.6 min on 16 vCPUs (Intel Xeon).", "BoltzTraP2, band interpolation and Boltzmann transport, 2 runs (8 atoms, 14 bands): 24 s (74 irreducible k-points) and 27 s (114 irreducible k-points) on 4 vCPUs (AMD EPYC).", "BoltzTraP2, band interpolation and search for valleys (8 atoms, 14 bands, 74 irreducible k-points): 3 s on 4 vCPUs (AMD EPYC).", "Together these used 3.2 vCPU-hours."]}}